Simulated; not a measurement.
{"formula": "PtAuZn4", "space_group": "C2/m", "property": "orbital make-up of the electronic states", "method": {"name": "r²SCAN, with Löwdin's projections of the states", "program": "our DFT code", "known_error": "In our tests on 61 crystals, our DFT code and VASP agreed within 0.05 eV on a centre and 1 point on a share nine times in ten, but another choice of orbitals often changes a share by 10 to 60% of itself, and typically moves a centre by 0.1 eV, or by 0.3 for an early metal's d and 0.7 for a metal's p."}, "notes": ["Our DFT code projects the states on free atoms' orbitals, made orthogonal by Löwdin's method, and our own script averages over energy, so counts and shares are approximate.", "A shell's centre is the mean energy of the middle 80% of its filled states, over all its element's atoms, and its marks are the means around their 10% and 90% points. Its count includes its share of the bonds, so a formally empty shell has one too.", "In our tests against measurement (in arXiv:1505.05245 and arXiv:2007.11150), r²SCAN put the d states of Zn and Cd 1.6 to 3.2 eV too high.", "Energies are from the Fermi level, and states are counted down to −12 eV, or −17 for Zn 3d. A shell may have gaps between its marks, so its centre is a mean and needn't be a level. Weight in a distant band can pull a mark far out, and the centre too.", "Densities of states are of both spins, and are converged to about 5%, except beside narrow peaks and in dips. Those at the Fermi level are averaged over about 0.1 eV, so beside a steep edge they take in its tail.", "These states are calculated without spin–orbit coupling, which would split Au 5d and Pt 5d."], "caution": "Some of these results are doubtful; see the notes after them.", "values": {"filled_shells": {"Pt 5d": {"electrons_per_atom": 9.3, "centre_eV": -3.66, "lower_mark_eV": -6.3, "upper_mark_eV": -2.0}, "Au 5d": {"electrons_per_atom": 9.8, "centre_eV": -5.32, "lower_mark_eV": -7.4, "upper_mark_eV": -3.8}, "Zn 3d": {"electrons_per_atom": 10.0, "centre_eV": -7.83, "lower_mark_eV": -8.4, "upper_mark_eV": -7.0}}, "states_at_the_fermi_level_per_eV_per_atom": 0.29, "mean_states_per_eV_per_atom_in_ranges_from_the_fermi_level": {"−1.5 to 0 eV": 0.28, "−0.3 to 0 eV": 0.27, "0 to 0.3 eV": 0.3, "0 to 1.5 eV": 0.25}, "shares_at_the_fermi_level_percent": {"Pt 5d": 14, "Au 5d": 3, "Zn 3d": 2, "the rest": 81}, "states_at_the_fermi_level_per_eV_per_atom_of_its_element": {"Pt 5d": 0.25, "Au 5d": 0.059, "Zn 3d": 0.007}}, "structure": {"cell": {"a": 9.019, "b": 2.907, "c": 7.312, "beta": 113.86}, "sites": [["Pt", "2a", 0, 0, 0], ["Au", "2c", 0, 0, 0.5], ["Zn", "4i", 0.3321, 0, 0.6741], ["Zn", "4i", 0.3337, 0, 0.1591]], "relaxed_in": "r²SCAN", "starting_structure": "a calculated one from the Alexandria database"}, "ground_state": {"method": "r²SCAN", "program": "our DFT code", "energy_above_hull_meV_per_atom": 55, "magnetic_order": "none"}, "notes_on_the_results": {"notes": ["Within 1.5 eV of the Fermi level the density of states, per eV and atom and averaged over about 0.1 eV, is highest (0.31) at −0.50 eV. Within 1.5 eV of the Fermi level it is lowest (0.20) at +1.35 eV.", "The rest of the states lies in shells that aren't named, such as most elements' outer s, or in no orbital, as between the atoms. At the Fermi level it is so large that the named shells are a poor description. Most metals' empty p shells aren't projected on, so their neighbours' counts and shares take in part of that weight."]}, "run_times": {"this_property": ["Our DFT code, r²SCAN single point with density of states (6 atoms, 13×13×13 k-mesh, 25×25×25 k-mesh for the density of states): 81 s on 16 vCPUs (AMD EPYC)."]}}